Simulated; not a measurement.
{"formula": "NiPt9Zn2", "space_group": "P4/mmm", "property": "relaxed structure and formation energy", "method": {"name": "r²SCAN", "program": "our DFT code", "known_error": "On magnetic metals in our tests, it missed measured formation enthalpies by 0.08 eV per atom and volumes by 2% on average. Its competing phases and elements may have used any of our builds. Put on one zero, their energies agreed within 0.13 meV per atom in nine of ten, but about one magnetic run in fifty ended in another state."}, "notes": ["A learned potential took the relaxation's first steps, and DFT finished it. No distortion of lower symmetry was looked for, except any that an order of spins or orbitals brings, so the crystal may be unstable against one.", "The values with spin–orbit coupling rest on a further run, with no atom moved and the spins started along c. All the others leave it out. In our tests on six compounds, our DFT code and VASP differed by 0.01 eV per atom on average in the coupling's effect on the formation energy.", "The hull is built from a list of measured and predicted phases of these elements, in the same method. Most of those were relaxed by a learned potential and then loosely by DFT, which in a few left the potential's cell as it was.", "In our tests the cohesive energies of 22 transition metals missed by 0.4 eV per atom on average, and a compound carries its elements' errors in proportion.", "The states at the Fermi level are averaged over about 0.1 eV.", "A label such as Pt1 counts that element's sites, in the structure's order.", "The formation energy is relative to ferromagnetic fcc Ni, fcc Pt and hcp Zn.", "Our list of phases has no other structure of this formula, so none was compared.", "r²SCAN can give a metal moments that are too large, or that the real one lacks, and can choose the wrong order."], "structure": {"cell": {"a": 3.887, "c": 11.604}, "sites": [["Ni", "1a", 0, 0, 0], ["Pt", "1c", 0.5, 0.5, 0], ["Pt", "2e", 0, 0.5, 0.5], ["Pt", "2h", 0.5, 0.5, 0.332], ["Pt", "4i", 0, 0.5, 0.1637], ["Zn", "2g", 0, 0, 0.3326]], "relaxed_in": "r²SCAN", "before_relaxation": {"source": "a calculated one from the Alexandria database", "space_group": "P4/mmm", "cell": {"a": 3.913, "c": 11.77}, "sites": [["Ni", "1a", 0, 0, 0], ["Pt", "1c", 0.5, 0.5, 0], ["Pt", "2e", 0, 0.5, 0.5], ["Pt", "2h", 0.5, 0.5, 0.3319], ["Pt", "4i", 0, 0.5, 0.1638], ["Zn", "2g", 0, 0, 0.3325]]}}, "values": {"formation_energy_eV_per_atom": -0.278, "energy_above_hull_meV_per_atom": 2, "cohesive_energy_eV_per_atom": 5.17, "band_gap_eV": 0.0, "states_at_fermi_level_per_eV_per_atom": 0.87, "unenhanced_sommerfeld_coefficient_mJ_per_K2_per_mol_of_atoms": 2.06, "density_g_per_cm3": 18.43, "volume_Å3_per_atom": 14.61, "magnetic_order": "antiferromagnetic", "kind_of_order_is_decided_in_this_method": true, "net_moment_μB_per_formula_unit": 0.0, "formation_energy_with_spin_orbit_eV_per_atom": -0.258, "band_gap_with_spin_orbit_eV": 0.0, "states_at_fermi_level_with_spin_orbit_per_eV_per_atom": 0.89, "dimensions_of_bonding": 3, "is_polar": false, "nearest_neighbours_Å": {"Ni–Pt": 2.72, "Pt–Pt": 2.72, "Pt–Zn": 2.75}, "neighbours": {"Ni": "12 Pt (8 at 2.72 and 4 at 2.75 Å) [cuboctahedron]", "Pt1": "8 Pt at 2.72 Å and 4 Ni at 2.75 Å [cuboctahedron]", "Pt2": "4 Zn at 2.75 Å and 8 Pt at 2.75 Å [cuboctahedron]", "Pt3": "4 Zn at 2.75 Å and 8 Pt (4 at 2.75 and 4 at 2.76 Å) [cuboctahedron]", "Pt4": "2 Ni at 2.72 Å, 8 Pt (2 at 2.72, 4 at 2.75 and 2 at 2.76 Å) and 2 Zn at 2.76 Å [cuboctahedron]", "Zn": "12 Pt (8 at 2.75 and 4 at 2.76 Å) [cuboctahedron]"}, "shortest_distances_of_other_pairs_Å": {"Ni–Zn": 3.86, "Zn–Zn": 3.88, "Ni–Ni": 3.89}, "lowest_mixture_of_other_formulas": [{"formula": "Pt3Zn", "space_group": "Pm-3m", "share_of_atoms": 0.5, "formation_energy_eV_per_atom": -0.364, "structure_is_from": "the Materials Project"}, {"formula": "NiPt2", "space_group": "I4/mmm", "share_of_atoms": 0.25, "formation_energy_eV_per_atom": -0.125, "structure_is_from": "Alexandria"}, {"formula": "Pt5Zn", "space_group": "Cmmm", "share_of_atoms": 0.25, "formation_energy_eV_per_atom": -0.267, "structure_is_from": "Alexandria"}], "energy_above_that_mixture_meV_per_atom": 2}, "notes_on_the_results": {"notes": ["The relaxed crystal is itself among the listed phases, one from Alexandria."]}, "run_times": {"relaxation_and_ground_state": ["The learned potential PET-OMat, first guess at the structure, which DFT may not use (12 atoms): 7 s on 4 vCPUs (Intel Xeon).", "Our DFT code, r²SCAN single point, 2 runs (12 atoms): 16 s (50 k-points, spin-polarised) and 16 s (256 k-points, light settings) on 4 vCPUs (AMD EPYC).", "Our DFT code, r²SCAN single point, 5 runs (24 atoms, spin-polarised): from 19 s (128 k-points, light settings) to 39 s (243 k-points) on 16 vCPUs (AMD EPYC), summing to 2.4 min.", "Our DFT code, r²SCAN relaxation (12 atoms, 200 k-points, spin-polarised, 7 steps): 1.9 min on 16 vCPUs (AMD EPYC).", "Our DFT code, r²SCAN single point (12 atoms, 256 k-points, spin-polarised, light settings): 69 s on 4 vCPUs (AMD EPYC).", "Our DFT code, r²SCAN single point, 2 runs (spin-polarised): 34 s (24 atoms, 128 k-points, light settings) and 44 s (12 atoms, 486 k-points) on 16 vCPUs (AMD EPYC).", "Our DFT code, r²SCAN single point with band energies (24 atoms, 243 k-points, bands at 65 k-points, spin-polarised): 75 s on 16 vCPUs (AMD EPYC).", "Our DFT code, r²SCAN single point with density of states (24 atoms, 64 k-points, 512-point k-mesh for the density of states, spin-polarised): 39 s on 16 vCPUs (AMD EPYC).", "Our DFT code, r²SCAN+SOC single point with density of states (24 atoms, 64 k-points, 512-point k-mesh for the density of states): 2.2 min on 16 vCPUs (AMD EPYC).", "Together these used 2.7 vCPU-hours."]}}